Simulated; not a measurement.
{"formula": "NH4MnCl3", "space_group": "P2_1/c", "property": "effective masses", "method": {"name": "r²SCAN+U+rVV10 without spin–orbit coupling or phonons, as the bare bands' conductivity masses, averaged over each edge's carriers at 300 K", "program": "The DFT code and BoltzTraP2 26.3.1"}, "notes": ["A carrier's mass is the harmonic mean over directions.", "The distance to the next band is the least at one k-point, among the states within 0.1 eV of the edge.", "A density-of-states mass is that of one band with both spins which would hold as many carriers.", "The moments are held in their order, which a real crystal may have lost at 300 K. Another order, even of nearly the same energy, can halve or double a heavy mass.", "Values are capped at 50 mₑ. A heavier mass is only rough, and the interpolation's noise can make it far too light.", "These masses can depend strongly on the U, and with the same U two codes differed by a quarter in one of our tests. Real carriers in such a crystal may hop as small polarons, which are left out.", "Coordinates of k are in the reciprocal axes of the conventional cell.", "The remaining notes are on the crystal's structure and ground state.", "In our tests on five chlorides and bromides, the gap in r²SCAN with a U was up to 1.5 eV too narrow.", "r²SCAN+U+rVV10 can choose the wrong magnetic order, or give one to a crystal that really has none."], "caution": "Some of these results are doubtful; see the notes after them.", "values": {"electron_mass_mₑ": 8.6, "electron_masses_by_direction_mₑ": {"along a": 5.3, "along b": 6.6, "normal to the ab plane": "over 50"}, "electron_density_of_states_mass_mₑ": 8.1, "effective_density_of_conduction_states_at_300_K_per_cm3": 5.8e+20, "conduction_bottom_at": "zone-boundary point k = (0, 0.5, 0.5)", "distance_to_the_next_conduction_band_of_its_spin_eV": 0.0, "distance_to_the_conduction_bottom_of_the_other_spin_eV": 0.01, "hole_mass_mₑ": 4.5, "hole_masses_by_direction_mₑ": {"at 2° from a": 1.8, "at 2° from the normal to the ab plane": 14, "along b": 30}, "hole_density_of_states_mass_mₑ": 4.6, "effective_density_of_valence_states_at_300_K_per_cm3": 2.4e+20, "valence_top_at": "Γ", "distance_to_the_next_valence_band_of_its_spin_eV": 0.0, "distance_to_the_valence_top_of_the_other_spin_eV": 0.07}, "structure": {"cell": {"a": 7.011, "b": 6.209, "c": 14.034, "beta": 119.97}, "sites": [["N", "4e", 0.3331, 0.1934, 0.333], ["H", "4e", 0.1907, 0.2455, 0.2649], ["H", "4e", 0.3403, 0.2475, 0.4041], ["H", "4e", 0.3317, 0.4717, 0.8336], ["H", "4e", 0.4695, 0.2434, 0.3294], ["Mn", "2a", 0, 0, 0], ["Mn", "2c", 0, 0, 0.5], ["Cl", "4e", 0.1292, 0.7479, 0.9012], ["Cl", "4e", 0.1976, 0.749, 0.6633], ["Cl", "4e", 0.3268, 0.2519, 0.5644]], "relaxed_in": "r²SCAN+U+rVV10 (U = 1.7 eV on Mn)", "starting_structure": "a calculated one from the Alexandria database"}, "ground_state": {"method": "r²SCAN+U+rVV10", "program": "dft", "energy_above_hull_meV_per_atom": 0, "magnetic_order": "ferrimagnetic"}, "notes_on_the_results": {"notes": ["Electrons, whose edge lies at the zone-boundary point k = (0, 0.5, 0.5): 5.30 mₑ along a, 6.61 along b and 94 normal to the ab plane, with a harmonic mean of 8.55. Their density-of-states mass, that of one band with both spins which would hold as many carriers as all their valleys do, is 8.14 mₑ. Two bands of one spin meet at the edge, to within 5 meV. The other spin's edge lies about 0.01 eV higher.", "The remaining notes are on the crystal's structure and ground state.", "Its opposed Mn moments are equal, as in an antiferromagnet, and it counts as ferrimagnetic only because no symmetry relates their sites."], "on_the_method": {"known_error": "We have no test on magnets or on bands as narrow as its electrons' and holes', whose masses depend strongly on the functional and the U, and whose real carriers often hop as small polarons."}}, "run_times": {"this_property": ["r²SCAN+U+rVV10 single point with band energies, 6 runs (36 atoms, 80 k-points, spin-polarised): from 41 s (bands at 35 k-points) to 3.4 min (bands at 320 k-points) on 16 vCPUs (Intel Xeon), summing to 11 min.", "BoltzTraP2, band interpolation and Boltzmann transport (36 atoms, 22 bands, 411 irreducible k-points): 9 s on 4 vCPUs (AMD EPYC).", "Together these used 3.0 vCPU-hours."]}}